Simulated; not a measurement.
{"property": "core-level binding energies and their shifts (XPS)", "surface": "bare NiSi(010), in the setting Pnma, whose b is the shortest axis", "species": "SiH(NMe2)3 (tris(dimethylamino)silane), adsorbed whole. Its Si is bonded to 1 Ni of the surface; 1 of its H is bonded to 1 Ni of the surface; 1 of its N is bonded to 1 Si of the surface.", "structure_from": "r²SCAN+rVV10 in our DFT code relaxed it, after a search with a learned potential. It's the lowest structure found in which the adsorbate stays whole, but the search also met a lower product of a reaction. In that functional it lies at -1.95 eV from the clean slab and the free adsorbate.", "series": ["Core levels after adsorption of the dimethylaminosilanes on bare NiSi(010), in the setting Pnma, whose b is the shortest axis, changing the number of amino groups", "Core levels after adsorption of SiH(NMe2)3 on bare silicides and aluminides, changing the compound"], "slab": "The slab was cut from the bulk crystal, with 5 atomic layers. The lowest 2 are held at the bulk's places. Here its cell has 40 Ni, 41 Si, 19 H, 6 C and 3 N in all, on 1.13 nm², which makes 0.89 of the added species per nm². This five-layer slab takes a (1×2) distortion of up to 0.5 Å, which is calculated and not a measured one, and an adsorbate can change it. The clean face is metastable, as a rearranged form of a slab of 80 atoms lies about 0.1 eV lower in r²SCAN+rVV10.", "definition": "A binding energy is the energy that takes one electron out of that atom's core shell, with the other electrons relaxed and the nuclei held, as in the main line of an X-ray photoelectron spectrum (XPS). It counts from the Fermi level. For a shift from a gas, the clean face's work function is added. A shift is this line less the other, so that a positive one is a higher binding energy. Its initial-state part is the change in the depth of the shell's Kohn–Sham level without a hole, and its final-state part is the rest, which is negative where the hole is better screened. Satellites, multiplets and vibrations are left out.", "method": "Plane-wave PAW DFT in VASP 6.6.1, in r²SCAN, RPBE and PBEsol, all on that one structure, with a cutoff of 450 eV, real-space projectors, Gaussian smearing of 0.15 eV, a shifted 3×3 mesh, and the Coulomb kernel cut off across the vacuum. The PAW files are Ni, Si_GW, H, C and N_GW. Each energy is the difference of two self-consistent total energies, with and without the hole (ΔSCF). The hole is spherical and has no spin, and the rest of the core is frozen. The runs have no spin. The electron goes to the Fermi level. Our own classical correction, for a charge and its mirror image with the calculated dipole, takes out the repulsion of the hole's periodic images. Charges are Bader's, from critic2, and count the hole's own. They're only a rough guide to a shift, since a hole makes its atom's basin swell, and the border between two atoms of one element moves easily. So a species' gain of Bader electrons overstates what the hole draws from the slab, most of all where its atom is bonded to the surface. A bond here is a distance within about 0.4 Å of the sum of two covalent radii. For H that is 0.3 Å, but one of the species' that bridges to the surface stays bonded until it's about a fifth further off than in the free molecule.", "scale": "The calculation gives only differences, so each functional is made to match one measured line of each element, which no shift depends on: Si 2p3/2 at 107.1 eV in SiH4 gas (our estimate from the 107.3 eV that Ozaki et al., 2016 give for Si 2p, which we take for the doublet's centre); N 1s at 405.52 eV in NH3 gas (as given by Jana and Herbert, 2023); C 1s at 290.84 eV in CH4 gas (as given by Wang and Chong, 2025); Ni 2p3/2 at 852.8 eV from the Fermi level in NiAl (as given by Hsu et al., 1988).", "known_errors": "Our lab check was on faces of metals, clean and with atoms or small molecules. r²SCAN missed 19 measured shifts of the substrate's own top atoms by 0.07 eV on average, or 20% of their mean size (RPBE by 0.06 eV and PBEsol by 0.06 eV), and by 0.1 at most, and had the right sign in 15 of the 15 of 0.2 eV or more. It missed 34 binding energies by 0.20 eV on average, or 0.05% (RPBE by 0.26 eV and PBEsol by 0.27 eV), and by 0.7 at most. In a change of those from one species or surface to another it missed by 0.29 eV, or 23% of the changes' mean size. That met our own marks. It had no case like this one, with such a species on this sort of substrate, so these values' errors may be larger. The scale of Ni is set in a metallic crystal, and carries over to other materials less well. On such scales r²SCAN's binding energies of gases were off from measurements by -0.1 to +0.1 eV for Sn, -1.2 to -0.3 eV for Ti, -1.1 to -0.3 eV for Cr, +0.3 to +0.4 eV for Fe and +0.2 to +0.9 eV for Co (at most 0.3%), and no other element was tested. A distance between such a line and another element's has that error too, and shifts between like compounds should be surer. On the molecules by which we chose the PAW files, r²SCAN's shifts differed on average from those of all-electron PySCF, whose whole core relaxes, by 0.18 eV for Si (7%; 6 molecules; 0.11 eV in the final-state part alone), 0.04 eV for N (1%; 8 molecules; 0.02 eV in the final-state part alone), 0.05 eV for C (1%; 10 molecules; 0.03 eV in the final-state part alone) and 0.08 eV for Ni (8%; 3 molecules; 0.23 eV in the final-state part alone). In tests on Al, Cu or Ru, a line moved by 0.02 eV on average and 0.07 at most with the holes twice as far apart, at the same coverage (6 holes, in PBEsol); by 0.01 eV on average and 0.02 at most with a finer k-mesh (6 holes, in PBEsol); by 0.04 eV on average and 0.14 at most with a cutoff of 600 eV and exact projectors (6 holes, in r²SCAN). At the top of a tall species the holes' distance moved one by 0.11 eV. No thicker slab of a metal was tested. No shift of a surface species from a free molecule was checked against measurements, and such a one also has the error of the face's vacuum level. The lines are for this coverage, and include the field of the species in the other cells. In three PBEsol tests outside metals, a quarter of the coverage moved a line by 0.14 to 0.37 eV, or 14 to 27% of the species' change to the vacuum level. A line also depends on its structure: bonds 0.02 Å shorter moved one molecule's Hf 4f by 0.22 eV.", "substrate": {"about": "Its own lines are of a hole in a supercell of 96 atoms of the bulk crystal, at the slab's calculated lattice. The scales' crystals have lattices of their own, so even a pure metal's line can differ a little from the one that sets its scale.", "binding_energy_eV": {"Ni 2p3/2": {"r²SCAN": 853.74, "RPBE": 853.68, "PBEsol": 853.66}, "Si 2p3/2": {"r²SCAN": 99.57, "RPBE": 99.68, "PBEsol": 99.77}}, "clean_face's_work_function_eV": {"r²SCAN": 4.72, "RPBE": 4.54, "PBEsol": 4.73}, "work_function_with_the_species_in_r²SCAN_eV": 3.33}, "lines": [{"line": "Si 2p3/2", "atom": "Si1", "which_is": "Si in SiH(NMe2)3, bonded to 3 N and H, and to Ni of the surface", "atoms_like_it_with_itself": 1, "bond_lengths_ang": {"N": [1.71, 1.72, 1.95], "H": [1.74], "surface Ni": [2.29]}, "height_over_the_clean_face's_outermost_heavy_atom_ang": 2.5, "binding_energy_eV": {"r²SCAN": 101.5, "RPBE": 101.45, "PBEsol": 101.41}, "shifts": [{"from": "the substrate's own line", "eV": {"r²SCAN": 1.93, "RPBE": 1.77, "PBEsol": 1.64}, "initial-state_part_in_r²SCAN_eV": 0.86, "final-state_part_in_r²SCAN_eV": 1.07}, {"from": "free SiH(NMe2)3's Si bonded to H and 3 N", "eV": {"r²SCAN": 0.06, "RPBE": -0.08, "PBEsol": 0.05}, "initial-state_part_in_r²SCAN_eV": 2.44, "final-state_part_in_r²SCAN_eV": -2.38}], "in_r²SCAN": {"bader_charge_without_and_with_the_hole_e": [2.58, 2.01], "species'_gain_of_bader_electrons_with_the_hole": 0.84, "correction_for_the_hole's_images_already_included_eV": -0.04}}, {"line": "N 1s", "atom": "N2", "which_is": "N in SiH(NMe2)3, bonded to 2 C and Si, and to Si of the surface", "atoms_like_it_with_itself": 1, "bond_lengths_ang": {"C": [1.48, 1.49], "Si": [1.95], "surface Si": [1.92]}, "height_over_the_clean_face's_outermost_heavy_atom_ang": 2.0, "binding_energy_eV": {"r²SCAN": 399.81, "RPBE": 399.79, "PBEsol": 399.91}, "shifts": [{"from": "free SiH(NMe2)3's N bonded to 2 C and Si", "eV": {"r²SCAN": 0.77, "RPBE": 0.62, "PBEsol": 0.72}, "initial-state_part_in_r²SCAN_eV": 3.29, "final-state_part_in_r²SCAN_eV": -2.52}], "in_r²SCAN": {"bader_charge_without_and_with_the_hole_e": [-1.61, -1.39], "species'_gain_of_bader_electrons_with_the_hole": 0.51, "correction_for_the_hole's_images_already_included_eV": -0.03}}, {"line": "C 1s", "atom": "C3", "which_is": "C in SiH(NMe2)3, bonded to 3 H and N", "atoms_like_it_with_itself": 6, "bond_lengths_ang": {"H": [1.09, 1.1, 1.1], "N": [1.45]}, "height_over_the_clean_face's_outermost_heavy_atom_ang": 4.9, "doubt": "With a hole in every cell the work function is under 2 eV, so the species probably draws too many electrons. In one such test, putting the holes twice as far apart cut those by 30%, and the line by 0.11 eV. The hole draws much of an electron from the slab, although it lies over 4 Å above the surface. That state may be weak in a spectrum, whose main line would then lie higher.", "binding_energy_eV": {"r²SCAN": 286.69, "RPBE": 286.57, "PBEsol": 286.57}, "shifts": [{"from": "free SiH(NMe2)3's C bonded to 3 H and N", "eV": {"r²SCAN": 0.28, "RPBE": 0.06, "PBEsol": 0.19}, "initial-state_part_in_r²SCAN_eV": 1.45, "final-state_part_in_r²SCAN_eV": -1.17}], "in_r²SCAN": {"bader_charge_without_and_with_the_hole_e": [0.38, -0.79], "species'_gain_of_bader_electrons_with_the_hole": 0.62, "range_of_the_like_atoms'_initial-state_shifts_from_this_one_eV": [-0.28, 0.27], "correction_for_the_hole's_images_already_included_eV": -0.12}}, {"line": "N 1s", "atom": "N4", "which_is": "N in SiH(NMe2)3, bonded to 2 C and Si", "atoms_like_it_with_itself": 2, "bond_lengths_ang": {"C": [1.45, 1.45], "Si": [1.72]}, "height_over_the_clean_face's_outermost_heavy_atom_ang": 3.4, "doubt": "With a hole in every cell the work function is under 2 eV, so the species probably draws too many electrons. In one such test, putting the holes twice as far apart cut those by 30%, and the line by 0.11 eV.", "binding_energy_eV": {"r²SCAN": 398.84, "RPBE": 398.85, "PBEsol": 398.95}, "shifts": [{"from": "free SiH(NMe2)3's N bonded to 2 C and Si", "eV": {"r²SCAN": -0.18, "RPBE": -0.31, "PBEsol": -0.22}, "initial-state_part_in_r²SCAN_eV": 1.54, "final-state_part_in_r²SCAN_eV": -1.72}], "in_r²SCAN": {"bader_charge_without_and_with_the_hole_e": [-1.56, -1.32], "species'_gain_of_bader_electrons_with_the_hole": 0.52, "range_of_the_like_atoms'_initial-state_shifts_from_this_one_eV": [0.0, 0.15], "correction_for_the_hole's_images_already_included_eV": -0.14}}, {"line": "Ni 2p3/2", "atom": "Ni5", "which_is": "surface Ni bonded to H and 4 Si, and to Si of the species", "atoms_like_it_with_itself": 1, "bond_lengths_ang": {"H": [1.52], "Si": [2.28, 2.32, 2.38, 2.41], "species Si": [2.29]}, "height_over_the_clean_face's_outermost_heavy_atom_ang": 0.3, "binding_energy_eV": {"r²SCAN": 853.81, "RPBE": 853.74, "PBEsol": 853.71}, "shifts": [{"from": "the substrate's own line", "eV": {"r²SCAN": 0.07, "RPBE": 0.06, "PBEsol": 0.05}, "initial-state_part_in_r²SCAN_eV": -0.05, "final-state_part_in_r²SCAN_eV": 0.12}], "in_r²SCAN": {"bader_charge_without_and_with_the_hole_e": [-0.52, -0.14], "correction_for_the_hole's_images_already_included_eV": 0.0}}, {"line": "Si 2p3/2", "atom": "Si6", "which_is": "surface Si bonded to 4 Ni and Si, and to N of the species", "atoms_like_it_with_itself": 1, "bond_lengths_ang": {"Ni": [2.28, 2.39, 2.4, 2.43], "Si": [2.5], "species N": [1.92]}, "height_over_the_clean_face's_outermost_heavy_atom_ang": 0.1, "binding_energy_eV": {"r²SCAN": 100.07, "RPBE": 100.12, "PBEsol": 100.21}, "shifts": [{"from": "the substrate's own line", "eV": {"r²SCAN": 0.5, "RPBE": 0.44, "PBEsol": 0.44}, "initial-state_part_in_r²SCAN_eV": 0.39, "final-state_part_in_r²SCAN_eV": 0.11}], "in_r²SCAN": {"bader_charge_without_and_with_the_hole_e": [0.8, 0.08], "correction_for_the_hole's_images_already_included_eV": 0.0}}], "agreement_of_the_functionals": {"shifts_whose_sign_they_agree_on": 4, "shifts_whose_sign_they_disagree_on": 0, "other_shifts_within_0.1_eV_of_zero_in_one_or_more": 3, "their_mean_span": "0.14 eV, or 26% of the shifts' mean size"}, "clean_face's_top_atoms'_binding_energies_in_r²SCAN_eV": ["Si bonded to 4 Ni and Si, 0.0 Å deep: 98.99", "Ni bonded to 4 Si, 0.0 Å deep: 852.90", "Si bonded to 5 Ni, 0.0 Å deep: 99.49", "Ni bonded to 5 Si, 0.1 Å deep: 852.82", "Ni bonded to 6 Si, 1.4 Å deep: 853.49", "Si bonded to 6 Ni and Si, 1.7 Å deep: 99.35", "Ni bonded to 6 Si, 2.0 Å deep: 853.55"], "structure": {"about": "In Å, with z along the outward normal. The atoms with lines are numbered, and the rest of the species and the slab's nearest atoms follow.", "cell_ang": [[10.179, 0.0, 0.0], [0.0, 11.095, 0.0], [0.0, 0.0, 23.0]], "atoms": ["Si1 0.00 0.00 0.00", "N2 1.35 1.33 -0.47", "C3 -1.13 0.91 2.41", "N4 -1.13 0.87 0.97", "Ni5 -0.56 -0.64 -2.13", "Si6 1.04 0.96 -2.33", "H -1.33 -0.77 -0.82", "C -2.15 1.72 0.39", "H -3.15 1.42 0.74", "H -2.14 1.63 -0.70", "H -2.01 2.78 0.64", "H -0.54 0.11 2.83", "H -2.16 0.79 2.78", "H -0.76 1.87 2.81", "C 1.00 2.69 0.00", "C 2.75 1.04 -0.07", "H 0.03 2.99 -0.39", "H 1.75 3.40 -0.36", "H 0.98 2.70 1.09", "H 3.43 1.64 -0.69", "H 2.98 -0.02 -0.22", "H 2.90 1.31 0.98", "C 1.66 -0.85 2.10", "N 0.79 -1.16 0.98", "C 0.57 -2.58 0.85", "H 1.70 0.22 2.30", "H 2.69 -1.20 1.92", "H 1.30 -1.34 3.01", "H 0.16 -2.99 1.79", "H -0.14 -2.80 0.06", "H 1.50 -3.11 0.62", "Si 0.32 -1.45 -4.11", "Si -1.36 -2.83 -2.58", "Ni -0.48 2.07 -3.79", "Ni 1.95 -1.25 -2.59", "Si -1.95 0.33 -3.83", "Ni 2.03 2.61 -3.81", "Si 2.94 0.42 -3.87", "Ni -3.09 -1.26 -2.57", "Si -1.48 3.75 -2.48", "Si 6.18 0.91 -2.59", "Ni 1.94 5.14 -2.49", "Ni 4.47 -0.49 -2.51", "Si 3.65 3.74 -2.51", "Si 1.25 7.36 -2.52", "Si 1.12 1.52 -5.65", "Ni 4.58 2.03 -3.86", "Ni 7.15 2.60 -3.86", "Ni -0.57 5.93 -2.56"]}, "run_times": ["the ground state of a slab in VASP, in PBEsol and then RPBE and then r²SCAN (109 atoms): 1,341 s on 16 vCPUs (AMD EPYC).", "a core hole of a slab in VASP, in PBEsol and then RPBE and then r²SCAN, 6 runs (109 atoms): 1,213 to 2,352 s each on 16 vCPUs (AMD EPYC, Intel Xeon)."]}